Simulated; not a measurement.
{"formula": "CuIn2PS2", "space_group": "I-4m2", "property": "point defect", "of": {"defect": "C on P's site"}, "method": {"name": "HSE06 supercell at one k-point, with the atoms held where r²SCAN left them after a search in PBEsol, and corrected for its size", "program": "VASP 6.6.1, with our DFT code for the band gap and the permittivities, and pydefect 0.10.1 for the correction", "known_error": "Only two deep acceptors' levels were checked, which were 0.06 and 0.13 eV deeper than measured."}, "notes": ["Charges from +1 to −1 were calculated, in a supercell of 54 atoms whose images lie 12.0 Å apart. There, at one mean-value k-point, away from Γ, VASP relaxed eight defect structures with PBEsol, and then, with r²SCAN, the best at each charge that the defect held. A relaxation stops, often at its first step in the second functional, once it is predicted to gain under 4 meV more in the first or 8 meV in the second, and that gain is counted. One that runs out of steps may have up to 50 meV left. The size correction (after Kumagai and Oba) uses a static permittivity of 11.1 to 11.8 by axis, from our DFT code's perturbation theory with r²SCAN. That functional gives this crystal a direct gap of only 0.22 eV, so the permittivity is a rough one, from a coarse k-mesh that avoids the points of high symmetry.", "Only the nearest neighbours are listed, so longer bonds may be left out.", "A shallow level's depth isn't the hybrid's own, since the model takes its mass and permittivity from the study in r²SCAN.", "The remaining notes are on the crystal's structure and ground state.", "r²SCAN puts Cu's and Ag's filled d levels too high, so such a compound's gap is typically 0.6 to 1.1 eV too narrow, and can close."], "caution": "Some of these results are doubtful; see the notes after them.", "structure": {"cell": {"a": 4.039, "c": 16.707}, "sites": [["Cu", "2a", 0, 0, 0], ["In", "4e", 0, 0, 0.3409], ["P", "2c", 0, 0.5, 0.25], ["S", "4f", 0, 0.5, 0.5699]], "relaxed_in": "r²SCAN", "starting_structure": "a calculated one, made by putting other elements into a structure from the Materials Project or the Crystallography Open Database and relaxing it with the learned potential PET-OMat"}, "values": {"host_band_gap_eV": 0.98, "stable_charges": [0, -1], "transition_levels": [{"charges": "0/-1", "above_valence_band_eV": 0.05, "below_conduction_band_eV": 0.93, "kind": "shallow acceptor"}]}, "ground_state": {"method": "r²SCAN", "program": "our DFT code", "energy_above_hull_meV_per_atom": 16, "magnetic_order": "none"}, "notes_on_the_results": {"notes": ["VASP then ran HSE06 on two of the defect's structures and on the perfect cell, with the atoms held. Those are the states that were stable in r²SCAN or might become so, and the hybrid hasn't tested any other charge. The valence-band top is the perfect cell's highest level, moved by r²SCAN's step from its k-point to the true top, and the gap of 1.0 eV is HSE06's by our DFT code.", "As the Fermi level rises through the gap, the defect's charge goes from 0 to −1. (0/−1) is shallow: no deeper state of its hole was found, and a hydrogen-like model with a calculated band mass of 0.48 free-electron masses binds it by roughly 0.049 eV. No positive state was found to be stable in the gap.", "Counting from the valence-band top, the study from r²SCAN's energies, in the same gap, has (0/−1) shallow, about 0.049 eV from the valence-band top by a hydrogen-like model.", "At a charge of −1, it has 4 In at 2.20 Å, where P had 4 In at 2.53 Å.", "In HSE06 some of the charge is in a band at a charge of 0, so that state is left out.", "These further numbers aren't settled. A state at a charge of 0 isn't counted, since some of the charge is in a band. If it is counted, then by HSE06's own states, at 0 and −1, (0/−1) lies 0.14 eV above the valence-band top. The energy of so spread a hole depends on the cell. At its one k-point, the perfect crystal's highest filled level lies 0.13 eV below the valence-band top, and the hole gains up to 0.11 eV by exchange with itself."]}, "run_times": {"this_property": ["Our DFT code, r²SCAN single point (6 atoms, 64 k-points): 7 s on 4 vCPUs (AMD EPYC).", "Our DFT code, HSE06 single point with band energies, 2 runs (6 atoms, 147 k-points): 39 s (bands at 1 k-point) and 53 s (bands at 3 k-points) on 16 vCPUs (AMD EPYC).", "Our DFT code, HSE06 single point (6 atoms, 147 k-points): 48 s on 16 vCPUs (Intel Xeon).", "Our DFT code, r²SCAN single point with band energies (6 atoms, 147 k-points, bands at 4 k-points): 7 s on 4 vCPUs (AMD EPYC).", "Our DFT code, r²SCAN DFPT permittivity and Born charges with their ground state (6 atoms, 64 k-points): 2.6 min on 4 vCPUs (AMD EPYC).", "Our DFT code, r²SCAN DFPT Γ-point phonons with their ground state (6 atoms, 64 k-points): 11 min on 4 vCPUs (AMD EPYC).", "pydefect, finite-size charge corrections, 8 runs: 2 to 3 s each on 4 vCPUs, summing to 17 s.", "Its runs, timed or not, include those on the perfect crystal, and the semilocal search for the defect's structures."]}}